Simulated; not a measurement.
{"formula": "BaNiZn3", "space_group": "Pm-3m", "property": "relaxed structure and formation energy", "method": {"name": "r²SCAN", "program": "dft", "known_error": "On alloys and other crystals with few anions or none in our tests, it missed measured formation enthalpies by 0.05 eV per atom and volumes by 1.5% on average. Its competing phases and elements may have used any of our builds. Put on one zero, their energies agreed within 0.13 meV per atom in nine of ten, but about one magnetic run in fifty ended in another state."}, "notes": ["A learned potential took the relaxation's first steps, and DFT finished it. No distortion of lower symmetry was looked for, except any that an order of spins or orbitals brings, so the crystal may be unstable against one.", "The hull is built from a list of measured and predicted phases of these elements, in the same method. Most of those were relaxed by a learned potential and then loosely by DFT, which in a few left the potential's cell as it was.", "In our tests the cohesive energies of 22 transition metals missed by 0.4 eV per atom on average, and a compound carries its elements' errors in proportion.", "The states at the Fermi level are averaged over about 0.1 eV.", "The formation energy is relative to bcc Ba, ferromagnetic fcc Ni and hcp Zn.", "Our list of phases has no other structure of this formula, so none was compared."], "structure": {"cell": {"a": 4.723}, "sites": [["Ba", "1a", 0, 0, 0], ["Ni", "1b", 0.5, 0.5, 0.5], ["Zn", "3c", 0, 0.5, 0.5]], "relaxed_in": "r²SCAN", "before_relaxation": {"source": "a calculated one from the Alexandria database", "space_group": "Pm-3m", "cell": {"a": 4.789}, "sites": [["Ba", "1a", 0, 0, 0], ["Ni", "1b", 0.5, 0.5, 0.5], ["Zn", "3c", 0, 0.5, 0.5]]}}, "values": {"formation_energy_eV_per_atom": -0.204, "energy_above_hull_meV_per_atom": 35, "cohesive_energy_eV_per_atom": 2.42, "band_gap_eV": 0.0, "states_at_fermi_level_per_eV_per_atom": 0.31, "unenhanced_sommerfeld_coefficient_mJ_per_K2_per_mol_of_atoms": 0.72, "density_g_per_cm3": 6.18, "volume_Å3_per_atom": 21.08, "magnetic_order": "none", "dimensions_of_bonding": 3, "is_polar": false, "nearest_neighbours_Å": {"Ni–Zn": 2.36, "Ba–Zn": 3.34}, "neighbours": {"Ba": "12 Zn at 3.34 Å [cuboctahedron]", "Ni": "6 Zn at 2.36 Å [octahedron]", "Zn": "2 Ni at 2.36 Å (180° apart), 4 Ba at 3.34 Å and 8 Zn at 3.34 Å"}, "lowest_mixture_of_other_formulas": [{"formula": "BaNi2Zn3", "space_group": "Cmcm", "share_of_atoms": 0.6, "formation_energy_eV_per_atom": -0.235, "structure_is_from": "OQMD"}, {"formula": "BaZn5", "space_group": "Cmcm", "share_of_atoms": 0.257, "formation_energy_eV_per_atom": -0.26, "structure_is_from": "the Materials Project"}, {"formula": "Ba2Zn3", "space_group": "Immm", "share_of_atoms": 0.143, "formation_energy_eV_per_atom": -0.215, "structure_is_from": "Alexandria"}], "energy_above_that_mixture_meV_per_atom": 35}, "notes_on_the_results": {"notes": ["The relaxed crystal is itself among the listed phases, one from Alexandria.", "No lower state came from starting with parallel or opposed spins."]}, "run_times": {"relaxation_and_ground_state": ["The learned potential PET-OMat, first guess at the structure, which DFT may not use (5 atoms): 10 s on 4 vCPUs (AMD EPYC).", "r²SCAN single point, 10 runs: from 5 s (5 atoms, 500 k-points, light settings) to 21 s (10 atoms, 250 k-points, spin-polarised, light settings) on 4 vCPUs (AMD EPYC), summing to 1.7 min.", "r²SCAN relaxation, 2 runs (5 atoms): 8 s (256 k-points, 4 steps) and 9 s (500 k-points, 2 steps) on 4 vCPUs (AMD EPYC).", "r²SCAN single point with band energies, 4 runs (5 atoms, 500 k-points): from 5 s (bands at 16 k-points) to 12 s (bands at 251 k-points) on 4 vCPUs (AMD EPYC), summing to 33 s.", "Together these used 11 vCPU-minutes."]}}